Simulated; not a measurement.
{"formula": "La2Cr2Si2C", "space_group": "I4/mmm", "property": "relaxed structure and formation energy", "method": {"name": "r²SCAN+rVV10", "program": "dft", "known_error": "On layered crystals in our tests, it missed measured formation enthalpies by 0.08 eV per atom and volumes by 1.9% on average. Its competing phases and elements may have used any of our builds. Put on one zero, their energies agreed within 0.13 meV per atom in nine of ten, but about one magnetic run in fifty ended in another state."}, "notes": ["A learned potential took the relaxation's first steps, and DFT finished it. No distortion of lower symmetry was looked for, except any that an order of spins or orbitals brings, so the crystal may be unstable against one.", "The hull is built from a list of measured and predicted phases of these elements, in the same method. Most of those were relaxed by a learned potential and then loosely by DFT, which in a few left the potential's cell as it was.", "In our tests the cohesive energies of 22 transition metals missed by 0.4 eV per atom on average, and a compound carries its elements' errors in proportion.", "The states at the Fermi level are averaged over about 0.1 eV.", "Our list of phases has no other structure of this formula, so none was compared.", "r²SCAN puts the magnetic metals Cr, Fe and Co too low in energy beside many of their compounds, so one that has been made can seem unstable, most of all where that element is among its competing phases. In our tests, the formation energies of CoSb, Co₂P, Zr₂Co, HfCo₂, FeGe, FeSi and Cr₃Si lay about 0.1 to 0.2 eV per atom above measured ones, but those of Pt's alloys with Cr or Fe (CrPt₃, FePt, FePt₃ and Fe₃Pt) lay about as far below.", "r²SCAN+rVV10 can give a metal moments that are too large, or that the real one lacks, and can choose the wrong order."], "values": {"formation_energy_eV_per_atom": -0.434, "energy_above_hull_meV_per_atom": 71, "cohesive_energy_eV_per_atom": 5.19, "band_gap_eV": 0.0, "states_at_fermi_level_per_eV_per_atom": 0.63, "unenhanced_sommerfeld_coefficient_mJ_per_K2_per_mol_of_atoms": 1.48, "density_g_per_cm3": 5.77, "volume_Å3_per_atom": 18.5, "magnetic_order": "ferromagnetic", "kind_of_order_is_decided_in_this_method": true, "net_moment_μB_per_formula_unit": 2.13, "dimensions_of_bonding": 3, "is_polar": false, "nearest_neighbours_Å": {"Cr–C": 2.0, "Cr–Si": 2.53, "La–C": 2.7}, "neighbours": {"La": "1 C at 2.70 Å, 5 Si (4 at 3.06 and 1 at 3.84 Å), 4 Cr at 3.36 Å and 8 La (4 at 3.90 and 4 at 4.00 Å)", "Cr": "2 C at 2.00 Å (180° apart), 4 Si at 2.53 Å, 4 Cr at 2.83 Å and 4 La at 3.36 Å", "Si": "4 Cr at 2.53 Å, 5 La (4 at 3.06 and 1 at 3.84 Å) and 1 Si at 3.10 Å", "C": "4 Cr at 2.00 Å and 2 La at 2.70 Å [CCr₄La₂ octahedron]"}, "lowest_mixture_of_other_formulas": [{"formula": "LaCr2Si2", "space_group": "I4/mmm", "share_of_atoms": 0.357, "formation_energy_eV_per_atom": -0.534, "structure_is_by_analogy": true}, {"formula": "LaSi", "space_group": "Cmcm", "share_of_atoms": 0.286, "formation_energy_eV_per_atom": -0.824, "structure_is_from": "the Materials Project"}, {"formula": "La3Cr2C6", "space_group": "P6_3/m", "share_of_atoms": 0.262, "formation_energy_eV_per_atom": -0.302, "structure_is_by_analogy": true}, {"formula": "Cr", "share_of_atoms": 0.095}], "energy_above_that_mixture_meV_per_atom": 71}, "structure": {"cell": {"a": 4.002, "c": 16.175}, "sites": [["La", "4e", 0, 0, 0.1669], ["Cr", "4c", 0, 0.5, 0], ["Si", "4e", 0, 0, 0.4043], ["C", "2a", 0, 0, 0]], "relaxed_in": "r²SCAN+rVV10", "before_relaxation": {"source": "a calculated one from the Alexandria database", "space_group": "I4/mmm", "cell": {"a": 4.023, "c": 16.232}, "sites": [["La", "4e", 0, 0, 0.1582], ["Cr", "4c", 0, 0.5, 0], ["Si", "4e", 0, 0, 0.41], ["C", "2a", 0, 0, 0]]}}, "notes_on_the_results": {"notes": ["The formation energy is relative to double hcp La, antiferromagnetic bcc Cr, diamond Si and graphite."]}, "run_times": {"relaxation_and_ground_state": ["The learned potential PET-OMat, first guess at the structure, which DFT may not use (7 atoms): 27 s on 4 vCPUs (AMD EPYC).", "r²SCAN+rVV10 single point, 10 runs (7 atoms): from 8 s (243 k-points, light settings) to 22 s (576 k-points, spin-polarised, light settings) on 4 vCPUs (AMD EPYC), summing to 2.4 min.", "r²SCAN+rVV10 single point, 14 runs (spin-polarised): from 9 s (14 atoms, 196 k-points, light settings) to 36 s (28 atoms, 144 k-points, light settings) on 16 vCPUs (AMD EPYC), summing to 3.6 min.", "r²SCAN+rVV10 relaxation, 5 runs: from 9 s (7 atoms, 400 k-points, 7 steps) to 71 s (28 atoms, 98 k-points, spin-polarised, 10 steps) on 16 vCPUs (AMD EPYC), summing to 2.4 min.", "r²SCAN+rVV10 single point with band energies (7 atoms, 784 k-points, bands at 157 k-points, spin-polarised): 18 s on 16 vCPUs (AMD EPYC).", "Together these used 1.9 vCPU-hours."]}}